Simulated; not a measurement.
{"subject": "A step of wet etching: the Si–N bond of Si(NH₂)₃–N(SiH₃)₂, attacked in water by OH⁻, with 3 further water molecules", "context": "The cluster is a free molecule that stands for one site of silicon nitride, with no lattice to hold it. The etchant is met in TMAH, KOH and ammonia baths. Clusters and etchants are crossed systematically, so this needn't be a workable etch, and one step's rate isn't a film's etch rate.", "cluster_smiles": "N[Si:1](N)(N)[N:2]([SiH3])[SiH3]", "etchant_smiles": "[OH-:3]", "numbered_atoms": "1 is the centre, 2 leaves it, and 3 or an atom like it attacks. Protons on N, O, S and halogens are free to move, so the names are of the starting forms.", "total_charge": -1, "method": {"search": "A learned potential (OrbMol-v2), with a correction for the solvent that we fitted to DFT, searched at random for the complexes, intermediates and saddles, with protons passing directly or by way of the other molecules. It kept only paths on which the named etchant breaks the named bond, though a water may bind the centre too, and which leave the cluster's other bonds whole. So an attack by another of the molecules, on another bond or on a capping group may be faster. Most of that search ran on a quicker network that we taught to copy the potential, which then refined the lowest. All structures are closed shells, so no path by way of radicals, or of the solid's own electrons and holes, was searched.", "structures_and_vibrations": "B3LYP-D4 in PySCF, in a C-PCM continuum of water with SMD's radii (but at least 2 Å for metals), then converged the lowest candidates, followed each saddle downhill to both its ends by relaxations in short steps, and gave the vibrations, by differences of its forces. Its basis is def2-SVP on H to F, and def2-TZVP on heavier atoms without the main groups' f functions, with diffuse functions on N, chalcogens and halogens. Every structure, vibration and energy here is from DFT or beyond. ", "energies": "Final energies are single points by PySCF, in the def2-TZVPD basis with density fitting, in SMD's continuum of water at 25 °C, with SMD18's radii for Br and I and at least 2 Å for each metal. Elements past Kr have def2's scalar-relativistic core potentials, and there is no other relativity, no spin–orbit coupling and no counterpoise correction. The second continuum is C-PCM, with 1.2 times the van der Waals radii (1.32 Å for H, and at least 2.4 Å for metals) and no surface tensions. The values in a vacuum are on the same structures. There most ions with two or more negative charges don't bind their last electrons, which only the basis holds in. CCSD(T) is a composite estimate of its basis limit in a vacuum, with ωB97M-V's solvation energy added: Hartree–Fock in quadruple zeta, MP2's correlation extrapolated from triple and quadruple zeta (both by PySCF), and Psi4's DLPNO-CCSD(T) less its local MP2 in triple zeta, with its normal cut-offs, but for a tight one on pairs and looser ones on triples. The bases are jun-cc-pV(n+d)Z for H, B to F and Al to Cl, cc-pwCVnZ for the d block, and aug-cc-pwCVnZ less its highest diffuse shell for the heavier p block, with core potentials from Cu on. The d block's outer cores and the heavier p block's d shells are correlated, and other cores are frozen. On 14 small reactions of ours, the local approximation was 0.014 eV (0.6% of their mean size) from canonical CCSD(T) on average, and at most 0.04 eV (3%), and bound every complex a little too weakly.", "charges_and_bond_orders": "Charges, Wiberg's bond orders (both in intrinsic atomic orbitals) and frontier levels are ωB97M-V's in SMD. Atoms are numbered by their lines in that point's own structure, and angles are in degrees.", "free_energies": "A free energy adds to each method's energy the zero-point and thermal terms of a rigid rotor and harmonic oscillator, with Grimme's free-rotor entropy for soft modes, at 1 mol/L. Each state is the lowest arrangement that was found for it, with no symmetry number or entropy of conformers, so values are for one bond. Changes of conformer and of hydrogen bonds, the moves of protons away from an intermediate's centre or within the reactants' and products' complexes, and a metal's uptake of water are all taken to be fast.", "barriers_and_rates": "The barrier is the largest rise in free energy along the path, from the separate reactants, their complex, or any intermediate that is reached before that rise's top. B3LYP-D4, with estimated thermal terms, judges which minima off the path are so reached. But where such a minimum seemed deep enough to raise the barrier, and its way in lay within about 30 kJ/mol of that top, ωB97M-V at 25 °C settles it for all methods. Every method's barrier is along the path that is lowest by ωB97M-V, which needn't be its own lowest. Rates are Eyring's, with no tunnelling or recrossing. The continuum is that of pure water at 25 °C at every temperature, which is a rough stand-in for a hot or concentrated bath, and its own entropy is counted in the energy. Bringing molecules together costs a gas's entropy here, so a barrier from the separate reactants probably grows too fast with temperature, by roughly 15 kJ/mol in 100 K, and these rates give no reliable activation energy."}, "known_errors": "These calculations missed their check against measurements, in every method. On 31 measured rates of molecules in water, ωB97M-V's barriers are 13 kJ/mol (17%) off on average, which is over a hundredfold in rate. It orders 49 of 53 clearly different pairs of molecules' rates rightly, but its differences are about as far off as the measured ones are large. Against 19 etch rates of Si, Ge and their compounds, each taken as one site's barrier, it's 27 kJ/mol (30%) off, and orders only 16 of 21 clear pairs rightly, so it doesn't predict selectivities. Its 22 activation energies are 30 kJ/mol (51%) too low on average. No molecule tested an oxidation, fluoride's attack on Si, or any bond of Si or Ge but Si–O, and nothing tested HfO₂, ZrO₂, a low-k film or any III–V compound but AlN. For Si–N bonds, ωB97M-V's barriers are 38 kJ/mol (40%) too low on average against six etch rates of silicon nitride, and they wrongly make it faster than silica in dilute HF. Water's own path also runs in such a bath, so a barrier above water's doesn't mean that this etchant slows the step. In our own tests, three new searches in place of the one, with an earlier and less thorough way of following them up, moved 102 barriers by 4 kJ/mol (6%) on average, 13 of them by over 10, and by at most 26. Converging and vibrating the structures again in a triple-zeta basis on every atom moved 21 smaller cases' barriers by 1.2 kJ/mol (1.4%) on average, and by at most 4. The forces leave out the grid's response. Adding it, on a finer grid, moved 34 structures' free energies by 0.3 kJ/mol on average (0.4% of a typical barrier), and by at most 3.", "separate_reactants": {"about": "The zero of every level is the cluster alone at 1 mol/L, and the etchant together with its waters at 1 mol/L, each in the continuum.", "cluster": {"centre": "Si2", "centre's_charge": 1.73, "centre's_neighbours": [{"atoms": "Si2–N5", "group": "N(Si)(Si), which leaves", "length_ang": 1.753, "bond_order": 0.69, "charge": -1.33, "hydrogen_bonds_accepted": 0}, {"atoms": "Si2–N1", "group": "NH₂", "length_ang": 1.714, "bond_order": 0.82, "charge": -1.05, "hydrogen_bonds_accepted": 0, "angle_from_the_leaving_atom": 118}, {"atoms": "Si2–N3", "group": "NH₂", "length_ang": 1.719, "bond_order": 0.8, "charge": -1.04, "hydrogen_bonds_accepted": 0, "angle_from_the_leaving_atom": 104}, {"atoms": "Si2–N4", "group": "NH₂", "length_ang": 1.718, "bond_order": 0.8, "charge": -1.04, "hydrogen_bonds_accepted": 0, "angle_from_the_leaving_atom": 104}], "highest_filled_eV": -9.353, "lowest_empty_eV": 0.843}, "etchant_with_its_waters": {"molecules": "OH⁻ + 3 H₂O", "highest_filled_eV": -9.85}}, "mechanism": "associative: the centre takes a new group, and the bond breaks afterwards", "lowest_path_found": [{"point": "the reactants' complex", "molecules": "Si₃H₁₂N₄ + OH⁻ + 3 H₂O", "free_energy_at_25_C_kJ_per_mol": {"ωB97M-V": 33.7, "PBE0-D3(BJ)": 28.5, "r²SCAN-D4": 27.7, "LC-ωPBE-D3(BJ)": 35.3, "CCSD(T)": 36.5, "ωB97M-V in C-PCM": 37.9}, "energy_without_thermal_terms_by_ωB97M-V_kJ_per_mol": -32.3, "centre": "Si2", "centre's_charge": 1.74, "centre's_neighbours": [{"atoms": "Si2–N5", "group": "N(Si)(Si), which leaves", "length_ang": 1.75, "bond_order": 0.71, "charge": -1.33, "hydrogen_bonds_accepted": 0}, {"atoms": "Si2–N1", "group": "NH₂", "length_ang": 1.727, "bond_order": 0.79, "charge": -1.02, "hydrogen_bonds_accepted": 1, "angle_from_the_leaving_atom": 117}, {"atoms": "Si2–N3", "group": "NH₂", "length_ang": 1.728, "bond_order": 0.77, "charge": -1.02, "hydrogen_bonds_accepted": 1, "angle_from_the_leaving_atom": 107}, {"atoms": "Si2–N4", "group": "NH₂", "length_ang": 1.706, "bond_order": 0.83, "charge": -1.05, "hydrogen_bonds_accepted": 0, "angle_from_the_leaving_atom": 105}]}, {"point": "saddle 1", "what": "Between the two ends of its descents, Si2–O8 forms.", "unstable_mode_per_cm": "141i", "that_mode_mostly_changes": ["Si2–O8"], "free_energy_at_25_C_kJ_per_mol": {"ωB97M-V": 60.8, "PBE0-D3(BJ)": 64.4, "r²SCAN-D4": 58.4, "LC-ωPBE-D3(BJ)": 67.1, "CCSD(T)": 66.4, "ωB97M-V in C-PCM": 64.2}, "energy_without_thermal_terms_by_ωB97M-V_kJ_per_mol": -8.0, "centre": "Si2", "centre's_charge": 1.7, "centre's_neighbours": [{"atoms": "Si2–N5", "group": "N(Si)(Si), which leaves", "length_ang": 1.789, "bond_order": 0.66, "charge": -1.32, "hydrogen_bonds_accepted": 0}, {"atoms": "Si2–N1", "group": "NH₂", "length_ang": 1.731, "bond_order": 0.79, "charge": -1.03, "hydrogen_bonds_accepted": 0, "angle_from_the_leaving_atom": 100}, {"atoms": "Si2–N3", "group": "NH₂", "length_ang": 1.748, "bond_order": 0.74, "charge": -0.99, "hydrogen_bonds_accepted": 1, "angle_from_the_leaving_atom": 101}, {"atoms": "Si2–N4", "group": "NH₂", "length_ang": 1.73, "bond_order": 0.79, "charge": -1.03, "hydrogen_bonds_accepted": 0, "angle_from_the_leaving_atom": 100}, {"atoms": "Si2–O8", "group": "OH", "length_ang": 2.533, "bond_order": 0.16, "charge": -0.93, "hydrogen_bonds_accepted": 2, "angle_from_the_leaving_atom": 177}]}, {"point": "intermediate 1", "what": "an adduct", "molecules": "Si₃H₁₃N₄O⁻ + 3 H₂O", "free_energy_at_25_C_kJ_per_mol": {"ωB97M-V": 38.6, "PBE0-D3(BJ)": 40.4, "r²SCAN-D4": 32.4, "LC-ωPBE-D3(BJ)": 44.6, "CCSD(T)": 39.6, "ωB97M-V in C-PCM": 38.3}, "energy_without_thermal_terms_by_ωB97M-V_kJ_per_mol": -48.9, "centre": "Si2", "centre's_charge": 1.68, "centre's_neighbours": [{"atoms": "Si2–N5", "group": "N(Si)(Si), which leaves", "length_ang": 1.807, "bond_order": 0.63, "charge": -1.32, "hydrogen_bonds_accepted": 0}, {"atoms": "Si2–N1", "group": "NH₂", "length_ang": 1.86, "bond_order": 0.59, "charge": -0.99, "hydrogen_bonds_accepted": 1, "angle_from_the_leaving_atom": 96}, {"atoms": "Si2–N3", "group": "NH₂", "length_ang": 1.746, "bond_order": 0.79, "charge": -1.03, "hydrogen_bonds_accepted": 0, "angle_from_the_leaving_atom": 119}, {"atoms": "Si2–N4", "group": "NH₂", "length_ang": 1.783, "bond_order": 0.69, "charge": -0.98, "hydrogen_bonds_accepted": 1, "angle_from_the_leaving_atom": 115}, {"atoms": "Si2–O8", "group": "OH", "length_ang": 1.847, "bond_order": 0.47, "charge": -0.89, "hydrogen_bonds_accepted": 1, "angle_from_the_leaving_atom": 89}]}, {"point": "saddle 2", "what": "Between the two ends of its descents, Si2–N5 breaks.", "unstable_mode_per_cm": "160i", "that_mode_mostly_changes": ["Si2–N5"], "free_energy_at_25_C_kJ_per_mol": {"ωB97M-V": 57.9, "PBE0-D3(BJ)": 57.3, "r²SCAN-D4": 50.8, "LC-ωPBE-D3(BJ)": 67.0, "CCSD(T)": 60.4, "ωB97M-V in C-PCM": 60.9}, "energy_without_thermal_terms_by_ωB97M-V_kJ_per_mol": -22.6, "centre": "Si2", "centre's_charge": 1.73, "centre's_neighbours": [{"atoms": "Si2–N5", "group": "N(Si)(Si), which leaves", "length_ang": 2.456, "bond_order": 0.23, "charge": -1.35, "hydrogen_bonds_accepted": 1}, {"atoms": "Si2–N1", "group": "NH₂", "length_ang": 1.749, "bond_order": 0.74, "charge": -0.99, "hydrogen_bonds_accepted": 1, "angle_from_the_leaving_atom": 84}, {"atoms": "Si2–N3", "group": "NH₂", "length_ang": 1.72, "bond_order": 0.82, "charge": -1.03, "hydrogen_bonds_accepted": 0, "angle_from_the_leaving_atom": 82}, {"atoms": "Si2–N4", "group": "NH₂", "length_ang": 1.759, "bond_order": 0.72, "charge": -0.99, "hydrogen_bonds_accepted": 1, "angle_from_the_leaving_atom": 85}, {"atoms": "Si2–O8", "group": "OH", "length_ang": 1.72, "bond_order": 0.63, "charge": -0.95, "hydrogen_bonds_accepted": 0, "angle_from_the_leaving_atom": 176}]}, {"point": "the products' complex", "molecules": "SiH₆N₃O⁻ + Si₂H₇N + 3 H₂O", "free_energy_at_25_C_kJ_per_mol": {"ωB97M-V": -19.9, "PBE0-D3(BJ)": -20.3, "r²SCAN-D4": -28.3, "LC-ωPBE-D3(BJ)": -13.8, "CCSD(T)": -19.7, "ωB97M-V in C-PCM": -17.9}, "energy_without_thermal_terms_by_ωB97M-V_kJ_per_mol": -85.6, "centre": "Si2", "centre's_charge": 1.74, "centre's_neighbours": [{"atoms": "Si2–N5", "group": "NH(Si)(Si), which leaves", "length_ang": 3.658, "bond_order": 0, "charge": -1.2, "hydrogen_bonds_accepted": 0}, {"atoms": "Si2–N1", "group": "NH₂", "length_ang": 1.73, "bond_order": 0.79, "charge": -1.06, "hydrogen_bonds_accepted": 0}, {"atoms": "Si2–N3", "group": "NH₂", "length_ang": 1.735, "bond_order": 0.77, "charge": -1.06, "hydrogen_bonds_accepted": 0}, {"atoms": "Si2–N4", "group": "NH₂", "length_ang": 1.759, "bond_order": 0.7, "charge": -1.02, "hydrogen_bonds_accepted": 1}, {"atoms": "Si2–O11", "group": "O", "length_ang": 1.608, "bond_order": 0.89, "charge": -1.05, "hydrogen_bonds_accepted": 3}]}], "barrier": {"at_25_C_kJ_per_mol": {"ωB97M-V": 60.8, "PBE0-D3(BJ)": 64.4, "r²SCAN-D4": 58.4, "LC-ωPBE-D3(BJ)": 67.1, "CCSD(T)": 66.4, "ωB97M-V in C-PCM": 64.2}, "range_over_the_methods_kJ_per_mol": 8.7, "that_range_as_percent_of_ωB97M-V's_barrier": 14, "by_ωB97M-V_it_runs": "from the separate reactants to saddle 1", "its_parts_by_ωB97M-V_kJ_per_mol": {"energy_in_a_vacuum": -60.8, "the_continuum": 52.7, "zero_point_energy": 12.0, "thermal_enthalpy": -2.6, "minus_T_times_entropy": 59.5}, "the_same_rise_by_the_structures'_B3LYP-D4_kJ_per_mol": 71.2}, "rates": [{"celsius": 25, "barrier_by_ωB97M-V_kJ_per_mol": 60.8, "log10_of_the_rate_per_second_with_1_mol_per_L_of_etchant": {"ωB97M-V": 2.1, "PBE0-D3(BJ)": 1.5, "r²SCAN-D4": 2.6, "LC-ωPBE-D3(BJ)": 1.0, "CCSD(T)": 1.2, "ωB97M-V in C-PCM": 1.5}, "log10_of_the_dilute_rate_constant_from_the_separate_reactants_by_ωB97M-V_L_per_mol_s": 2.1}, {"celsius": 80, "barrier_by_ωB97M-V_kJ_per_mol": 71.9, "log10_of_the_rate_per_second_with_1_mol_per_L_of_etchant": {"ωB97M-V": 2.2, "PBE0-D3(BJ)": 1.7, "r²SCAN-D4": 2.6, "LC-ωPBE-D3(BJ)": 1.2, "CCSD(T)": 1.4, "ωB97M-V in C-PCM": 1.7}}], "other_minima": [{"point": "intermediate 2", "what": "an adduct", "molecules": "Si₃H₁₄N₄O + OH⁻ + 2 H₂O", "free_energy_at_25_C_kJ_per_mol": {"ωB97M-V": 11.6, "PBE0-D3(BJ)": 14.8, "r²SCAN-D4": 4.2, "LC-ωPBE-D3(BJ)": 17.2, "CCSD(T)": 15.3, "ωB97M-V in C-PCM": 13.7}, "energy_without_thermal_terms_by_ωB97M-V_kJ_per_mol": -67.9, "centre": "Si2", "centre's_charge": 1.71, "centre's_neighbours": [{"atoms": "Si2–N5", "group": "N(Si)(Si), which leaves", "length_ang": 1.833, "bond_order": 0.59, "charge": -1.33, "hydrogen_bonds_accepted": 0}, {"atoms": "Si2–N1", "group": "NH₂", "length_ang": 1.734, "bond_order": 0.79, "charge": -1.03, "hydrogen_bonds_accepted": 0, "angle_from_the_leaving_atom": 96}, {"atoms": "Si2–N3", "group": "NH₃", "length_ang": 2.168, "bond_order": 0.32, "charge": -0.77, "hydrogen_bonds_accepted": 0, "angle_from_the_leaving_atom": 179}, {"atoms": "Si2–N4", "group": "NH₂", "length_ang": 1.759, "bond_order": 0.73, "charge": -1.01, "hydrogen_bonds_accepted": 1, "angle_from_the_leaving_atom": 96}, {"atoms": "Si2–O10", "group": "OH", "length_ang": 1.662, "bond_order": 0.72, "charge": -0.94, "hydrogen_bonds_accepted": 0, "angle_from_the_leaving_atom": 93}]}], "net_reaction": {"about": "That bond's reaction with the neutral reagent, between separate molecules in the continuum with no explicit water, each at 1 mol/L but for water, which is pure. Against eight measured equilibria, ωB97M-V's net reactions are 28 kJ/mol (109%) too favourable for the four in which HF replaces a borate's OH, and 6 (47%) off on average for the rest.", "smiles": "N[Si](N)(N)N([SiH3])[SiH3] + O >> N[Si](N)(N)O + [SiH3]N[SiH3]", "free_energy_at_25_C_kJ_per_mol": {"ωB97M-V": -39.8, "PBE0-D3(BJ)": -35.9, "r²SCAN-D4": -43.0, "LC-ωPBE-D3(BJ)": -33.3, "CCSD(T)": -39.8, "ωB97M-V in C-PCM": -43.4}, "energy_without_thermal_terms_by_ωB97M-V_kJ_per_mol": -16.6}, "other_saddles_or_held_points": {"about": "These are the structures' own B3LYP-D4 energies, with no thermal terms, above the reactants' complex. None is on the paths above.", "list": [{"between": ["intermediate 2", "a side reaction's product"], "is_a_saddle": true, "energy_kJ_per_mol": 13.2, "changing_bonds_ang": ["Si–N 2.12", "O–H 1.36", "O–H 1.10"]}, {"between": ["intermediate 2", "intermediate 1"], "is_a_saddle": true, "energy_kJ_per_mol": 16.3, "changing_bonds_ang": ["N–H 1.30", "O–H 1.22"]}, {"between": ["the products' complex", "a side reaction's product"], "is_a_saddle": true, "energy_kJ_per_mol": 33.4, "changing_bonds_ang": ["Si–N 1.94", "Si–N 2.66"]}, {"between": ["the products' complex", "intermediate 2"], "is_a_saddle": true, "energy_kJ_per_mol": 46.5, "changing_bonds_ang": ["Si–N 2.63", "O–H 1.05", "O–H 1.47"]}]}, "starts_in_the_search": 8704, "series": ["Si–N(SiH₃)₂, with NH₂ or OH on the centre, in which what changes is the number of OH groups on the centre", "Si–N(SiH₃)₂, with NH₂ or F on the centre, in which what changes is the number of F groups on the centre", "Si(NH₂)₃ bound to N, in which what changes is the group that leaves", "Si(NH₂)₃ bound to SiH₃ through a bridge, in which what changes is the bridge", "Si(NH₂)₃–N(SiH₃)₂ with each etchant"], "structures_ang": {"the separate cluster": ["N 1.807 -1.118 0.863", "Si 0.476 -0.040 0.820", "N 1.180 1.517 1.002", "N -0.638 -0.689 1.956", "N -0.447 0.081 -0.665", "Si -1.771 -1.019 -0.920", "Si 0.114 1.170 -1.901", "H 1.645 -2.122 0.871", "H 2.655 -0.896 0.346", "H 0.599 2.352 0.958", "H 1.931 1.647 1.678", "H -1.552 -0.261 2.090", "H -0.289 -1.055 2.839", "H -2.937 -0.713 -0.053", "H -2.219 -0.906 -2.331", "H -1.373 -2.428 -0.673", "H -0.627 0.890 -3.157", "H -0.118 2.595 -1.552", "H 1.563 0.993 -2.170"], "the reactants' complex": ["N 0.574 1.220 1.174", "Si -0.575 0.383 0.192", "N -0.295 0.999 -1.398", "N -0.299 -1.273 0.499", "N -2.269 0.629 0.552", "Si -3.065 2.024 -0.116", "Si -3.041 -0.432 1.697", "O 3.226 1.078 -0.040", "O 1.341 -0.995 -2.840", "O 2.522 -2.458 1.015", "O 3.341 -1.332 -1.151", "H 2.335 1.084 0.377", "H 0.526 2.239 1.175", "H -1.039 1.033 -2.092", "H 0.349 1.777 -1.529", "H 0.651 -1.629 0.634", "H -0.888 -1.979 0.064", "H -2.206 3.230 0.003", "H -3.394 1.847 -1.555", "H -4.330 2.268 0.618", "H -3.223 -1.805 1.164", "H -4.386 0.113 2.007", "H -2.275 -0.526 2.966", "H 0.677 0.895 2.135", "H 0.785 -0.349 -2.354", "H 2.133 -1.145 -2.234", "H 2.889 -2.065 0.142", "H 2.419 -3.405 0.845", "H 4.212 -1.598 -1.479", "H 3.303 0.171 -0.471"], "saddle 1": ["N -0.027 2.169 -0.149", "Si -0.070 0.488 0.262", "N -0.247 -0.601 -1.093", "N 0.881 -0.184 1.542", "N -1.693 0.388 1.008", "Si -2.938 1.447 0.440", "Si -2.009 -0.882 2.141", "O 2.199 0.541 -0.863", "O 1.782 1.536 -3.199", "O 0.501 -3.163 -0.406", "O 3.093 -1.916 -0.678", "H 0.797 2.504 -0.642", "H -0.298 2.839 0.569", "H 0.389 -0.441 -1.871", "H -1.200 -0.650 -1.451", "H 0.751 0.211 2.471", "H 1.871 -0.322 1.360", "H -2.770 2.852 0.900", "H -3.022 1.469 -1.044", "H -4.252 0.981 0.957", "H -1.379 -0.656 3.469", "H -3.476 -0.968 2.374", "H -1.558 -2.211 1.653", "H 2.740 1.143 -0.334", "H 1.982 1.145 -2.268", "H 2.499 1.217 -3.765", "H 0.239 -3.301 0.517", "H 0.174 -2.236 -0.622", "H 2.762 -0.959 -0.742", "H 2.279 -2.440 -0.538"], "intermediate 1": ["N 0.350 -1.705 0.707", "Si 0.259 -0.035 -0.109", "N 0.376 -0.801 -1.674", "N -1.254 0.314 0.769", "N 1.757 0.637 0.645", "Si 3.044 -0.401 1.123", "Si 1.844 2.343 0.896", "O -0.013 1.587 -0.948", "O -3.304 -0.619 -0.747", "O -2.382 1.628 -2.284", "O -1.954 -3.067 0.068", "H 0.431 -1.690 1.724", "H 1.077 -2.334 0.367", "H 0.137 -0.316 -2.533", "H 0.309 -1.808 -1.782", "H -1.459 1.302 0.912", "H -1.367 -0.171 1.658", "H 2.840 -1.091 2.428", "H 4.295 0.396 1.264", "H 3.321 -1.455 0.112", "H 0.611 2.922 1.486", "H 2.924 2.595 1.898", "H 2.223 3.156 -0.293", "H 0.637 1.746 -1.646", "H -4.130 -0.454 -0.269", "H -2.566 -0.256 -0.145", "H -1.512 1.640 -1.802", "H -2.846 0.866 -1.881", "H -2.542 -2.360 -0.261", "H -1.107 -2.570 0.318"], "saddle 2": ["N -0.996 -0.341 -1.467", "Si -0.417 1.091 -0.647", "N 0.771 2.110 -1.362", "N -0.719 1.018 1.084", "N 1.547 -0.298 -0.151", "Si 2.464 0.282 1.157", "Si 2.315 -1.029 -1.476", "O -1.721 2.141 -1.039", "O -3.250 0.160 1.795", "O -2.514 -2.004 0.168", "O 0.160 -2.468 1.070", "H -1.576 -0.122 -2.278", "H -0.320 -1.049 -1.742", "H -2.572 1.868 -0.672", "H 1.762 1.983 -1.206", "H -0.132 0.409 1.650", "H -0.727 1.940 1.524", "H 3.801 -0.378 1.285", "H 1.779 0.065 2.467", "H 2.753 1.751 1.113", "H 2.904 -0.084 -2.479", "H 1.362 -1.874 -2.259", "H 3.440 -1.940 -1.097", "H -3.224 0.044 2.756", "H -2.333 0.493 1.548", "H -0.784 -2.367 0.825", "H 0.530 3.077 -1.564", "H -2.897 -1.382 0.824", "H -2.026 -1.390 -0.454", "H 0.619 -1.704 0.627"], "the products' complex": ["N 2.568 2.139 0.246", "Si 1.524 0.789 0.525", "N 2.454 -0.246 1.561", "N 0.114 1.568 1.230", "N -1.513 -1.190 0.036", "Si -2.959 -0.409 -0.466", "Si -1.289 -2.568 1.039", "O 1.801 -2.539 -1.137", "O -0.137 1.079 -2.740", "O -0.922 3.095 -0.917", "O 1.003 -0.089 -0.717", "H 3.521 1.964 -0.067", "H 2.194 2.958 -0.230", "H 2.113 -1.194 1.711", "H 2.807 0.131 2.439", "H 0.289 2.143 2.055", "H -0.663 0.941 1.440", "H -4.111 -1.290 -0.143", "H -3.183 0.899 0.207", "H -2.949 -0.144 -1.930", "H -0.109 -2.375 1.921", "H -1.065 -3.832 0.283", "H -2.500 -2.766 1.878", "H 1.514 -1.588 -0.949", "H -0.894 0.525 -2.983", "H 0.306 0.599 -1.960", "H -0.584 2.612 -0.115", "H -0.723 2.468 -1.647", "H -0.620 -0.771 -0.304", "H 2.014 -2.908 -0.267"], "intermediate 2": ["N -2.010 -0.678 0.814", "Si -0.407 -0.107 0.478", "N -0.051 -2.134 -0.207", "N 0.946 -0.459 1.546", "N -0.698 1.603 1.071", "Si -0.196 2.883 0.036", "Si -1.457 1.888 2.585", "O -0.289 -2.315 -3.410", "O 1.724 -0.923 -2.505", "O 0.004 0.386 -1.054", "O 3.185 -0.665 -0.264", "H -2.780 -0.017 0.866", "H -2.346 -1.602 0.560", "H -0.349 -2.852 0.458", "H -0.530 -2.320 -1.093", "H 1.056 -1.403 1.912", "H 2.465 -0.528 0.400", "H -0.976 3.026 -1.224", "H 1.247 2.856 -0.321", "H -0.407 4.169 0.770", "H -1.041 0.881 3.599", "H -1.109 3.232 3.120", "H -2.948 1.835 2.529", "H 0.942 -2.293 -0.390", "H 2.070 -0.338 -3.194", "H -1.003 -1.675 -3.544", "H 2.690 -0.769 -1.129", "H 0.672 -0.129 -1.619", "H 1.095 0.204 2.303", "H 0.503 -1.758 -3.094"]}, "run_times": ["search by a learned potential (OrbMol-v2) plus a model of solvation (30 atoms): 884 s on 32 vCPUs (AMD EPYC).", "convergence of saddles, with the descents to their ends, by B3LYP-D4 in C-PCM water, in PySCF, 6 runs (30 atoms): 714 to 1,325 s each on 8 vCPUs (AMD EPYC, Intel Xeon).", "relaxation of the lowest candidates by B3LYP-D4 in C-PCM water, in PySCF, 6 runs (19 to 30 atoms): 56 to 768 s each on 8 vCPUs (AMD EPYC, Intel Xeon).", "vibrations by B3LYP-D4 in C-PCM water, in PySCF, 6 runs (30 atoms): 452 to 821 s each on 32 vCPUs (AMD EPYC).", "search by a learned potential (OrbMol-v2) plus a model of solvation, 3 runs (11 to 19 atoms): 99 to 350 s each on 16 vCPUs (AMD EPYC).", "vibrations by B3LYP-D4 in C-PCM water, in PySCF (19 atoms): 234 s on 16 vCPUs (AMD EPYC).", "relaxation of the lowest candidates by B3LYP-D4 in C-PCM water, in PySCF, 4 runs (3 to 12 atoms): 17 to 146 s each on 4 vCPUs (AMD EPYC).", "vibrations by B3LYP-D4 in C-PCM water, in PySCF, 4 runs (3 to 12 atoms): 7 to 191 s each on 4 vCPUs (AMD EPYC).", "search by a learned potential (OrbMol-v2) plus a model of solvation, 2 runs (3 to 10 atoms): 10 to 133 s each on 4 vCPUs (AMD EPYC).", "def2-TZVPD single points in PySCF, in four functionals in SMD water, and in ωB97M-V also in C-PCM and a vacuum, 11 runs (3 to 30 atoms): 18 to 1,080 s each on 4 vCPUs (AMD EPYC)."]}